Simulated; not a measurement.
{"formula": "V5CAs3", "space_group": "P6_3/mcm", "property": "magnetic ground state among collinear orders", "method": {"name": "r²SCAN", "program": "dft", "known_error": "On metals of V to Ni other than oxides and halides in our tests, it told rightly whether a magnet has a net moment or is an antiferromagnet in 82 of 96, made strong magnets' net moments 14% too large on average, and gave moments to 13 of 22 that have no magnetic order. Its competing phases and elements may have used one too. Put on one zero, their energies agreed within 0.13 meV per atom in nine of ten, but about one magnetic run in fifty ended in another state."}, "notes": ["The moments are spins alone, and a site's is that within a sphere whose radius is about 0.4 of its atom's shortest bond.", "A label such as V1 counts that element's sites, in the structure's order.", "r²SCAN can give a metal moments that are too large, or that the real one lacks, and can choose the wrong order."], "caution": "Some of these results are doubtful; see the notes after them.", "values": {"magnetic_order": "antiferromagnetic", "kind_of_order_is_decided_in_this_method": true, "net_moment_μB_per_formula_unit": 0.0, "site_moments_μB": {"V1": [0.93, -0.93], "V2": [0.36, -0.36]}, "list_of_orders": [{"order": "the ground state's order (spins opposed in all of the V1–V1 pairs at 2.61 Å, all of the V2–V2 pairs at 3.05 Å, half of the V1–V2 pairs at 3.13 Å and all of the V1–V1 pairs at 4.11 Å)", "energy_meV_per_magnetic_atom": -11.5}, {"order": "spins opposed in all of the V1–V1 pairs at 2.61 Å and all at 4.11 Å (0.9 μB on only 2/5 of the V)", "energy_meV_per_magnetic_atom": -9.8}, {"order": "parallel spins (0.3 μB on V)", "energy_meV_per_magnetic_atom": 0}]}, "structure": {"cell": {"a": 7.119, "c": 5.237}, "sites": [["V", "4d", "1/3", "2/3", 0], ["V", "6g", 0.2235, 0, 0.25], ["C", "2b", 0, 0, 0], ["As", "6g", 0.5975, 0, 0.25]], "relaxed_in": "r²SCAN", "starting_structure": "a calculated one from the Materials Project"}, "ground_state": {"method": "r²SCAN", "program": "dft", "energy_above_hull_meV_per_atom": 134}, "notes_on_the_results": {"notes": ["By their coarse meshes of k-points, the list's energies can be several meV off.", "Spins are opposed in all of the V1–V1 pairs at 2.62 Å.", "This is the lowest state found from 51 collinear starts. The list's distances and energies, per magnetic atom, are from rougher runs with fewer k-points, on the structure relaxed from parallel spins. With the two compared states relaxed and with the full k-points, this state lies 16.0 meV per magnetic atom below parallel spins. The list leaves out further states, from +2.1 up. The atoms that count as magnetic here are 2/5 of the V."]}}